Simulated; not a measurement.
{"formula": "Ti2Mo4Ga3C3", "space_group": "C2/c", "property": "Bader charges", "method": {"name": "r²SCAN, with Bader's analysis of the density", "program": "our DFT code", "known_error": "In our tests on over 100 crystals, our DFT code's and VASP's mean charges of an element differed by 0.01 e in the median, and by about 0.3 e at most, in perchlorates, where our DFT code's match a calculation with all the electrons."}, "notes": ["A Bader charge is not an oxidation state: in a salt it's usually smaller, and in an alloy it also counts how the atoms share the space.", "Our own script averages the atoms' charges, and gives any maximum of the density on a bond between two like atoms of a non-metal or metalloid to those atoms.", "Electrons between the atoms, as in an electride, count as an atom's unless the density has a maximum there."], "values": {"mean_charges_e": {"Ti": 1.5, "Mo": 0.83, "Ga": -0.48, "C": -1.63}, "mean_basin_volumes_Å3": {"Ti": 9.4, "Mo": 14.1, "Ga": 17.9, "C": 10.1}}, "structure": {"cell": {"a": 9.169, "b": 5.307, "c": 13.445, "beta": 103.19}, "sites": [["Ti", "8f", 0.0532, 0.0838, 0.9082], ["Mo", "8f", 0.1122, 0.4179, 0.0859], ["Mo", "8f", 0.2206, 0.4166, 0.4141], ["Ga", "4e", 0, 0.5689, 0.25], ["Ga", "8f", 0.1736, 0.0901, 0.2493], ["C", "4c", 0.25, 0.25, 0], ["C", "8f", 0.0814, 0.2436, 0.5]], "relaxed_in": "r²SCAN", "starting_structure": "a calculated one from the Open Quantum Materials Database"}, "ground_state": {"method": "r²SCAN", "program": "our DFT code", "energy_above_hull_meV_per_atom": 53, "magnetic_order": "none"}, "run_times": {"this_property": ["Our DFT code, r²SCAN single point with Bader charges (24 atoms, 300 k-points): 47 s on 16 vCPUs (AMD EPYC)."]}}